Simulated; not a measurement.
{"formula": "BaCo2(PO4)2", "space_group": "P-3", "property": "dielectric response", "method": {"name": "r²SCAN+U (U = 2.3 eV on Co) finite displacements for the vibrations and the Born charges, by forces and Berry phases, and HSE06 perturbation theory for the electronic permittivity, at 0 K, in its magnetic order", "program": "dft", "known_error": "In our tests of this method on magnetic insulators in which HSE06 gave a value, most of them with a U, the electronic permittivity was typically 5% from the measured one (12 crystals, whose mean errors reached 10%), and the static one typically 7% (15, many measured at room temperature, whose mean errors reached 21%)."}, "notes": ["Perturbation theory here doesn't take r²SCAN with spin, so the electronic permittivity is HSE06's, on the same structure.", "The indices and the reflectance, at normal incidence, hold well below the gap and above the vibrations, and the polarisability is by Clausius and Mossotti's relation. A single permittivity is a mean over directions, and the single index and the reflectance follow from the mean electronic permittivity. The principal indices are listed lowest first, and the birefringence is their spread.", "Tensors have x along a and y in the plane of a and b, and a Born tensor is that of the atom at its site's listed position, with a row for each direction of the field. An element's sites are numbered in the structure's order.", "The listed frequencies are harmonic, at Γ and transverse, with each degenerate set given once. Stability away from Γ wasn't calculated.", "The remaining notes are on the crystal's structure and ground state.", "A real form can lie above another if it is made at high pressure or temperature. DFT can also misrank two forms, as r²SCAN puts rutile above anatase, and hcp Co above bcc.", "In our tests on oxides, the gap in r²SCAN with a U missed measured ones by 0.5 eV on average, and was about as often too wide as too narrow.", "r²SCAN+U can choose the wrong magnetic order, or give one to a crystal that really has none."], "caution": "The crystal's structure or ground state is in some doubt; see the notes after the results.", "values": {"static_permittivity": 8.75, "electronic_permittivity": 2.6, "ionic_permittivity": 6.15, "refractive_index": 1.61, "principal_refractive_indices": [1.611, 1.611, 1.615], "birefringence": 0.004, "reflectance_below_the_gap": 0.055, "electronic_polarisability_Å3_per_formula_unit": 16.6, "static_permittivity_tensor": [[9.99, 0, 0], [0, 9.99, 0], [0, 0, 6.27]], "electronic_permittivity_tensor": [[2.59, 0, 0], [0, 2.59, 0], [0, 0, 2.61]], "born_charges_e": [{"site": "Ba", "mean": 2.77, "tensor": [[2.68, 0.04, 0], [-0.04, 2.68, 0], [0, 0, 2.94]]}, {"site": "Co", "mean": 2.13, "tensor": [[2.09, -0.1, 0], [0.1, 2.09, 0], [0, 0, 2.2]]}, {"site": "P", "mean": 3.57, "tensor": [[3.64, 0.19, 0], [-0.19, 3.64, 0], [0, 0, 3.44]]}, {"site": "O1", "mean": -1.64, "tensor": [[-1.01, -0.01, 0], [0.01, -1.01, 0], [0, 0, -2.89]]}, {"site": "O2", "mean": -1.81, "tensor": [[-2.1, -0.66, -0.02], [-0.59, -1.94, 0.38], [-0.05, 0.44, -1.4]]}], "infrared_active_frequencies_cm-1": [56, 107, 109, 203, 272, 344, 431, 566, 619, 967, 972, 1196], "permittivity_that_each_adds": [2.58, 1.02, 0.75, 0.0, 0.75, 0.26, 0.09, 0.13, 0.09, 0.01, 0.36, 0.11], "other_optical_frequencies_cm-1": [66, 134, 140, 242, 283, 323, 441, 569, 662, 969, 981, 1176], "highest_polar_longitudinal_frequency_cm-1": 1273}, "structure": {"cell": {"a": 5.341, "c": 8.11}, "sites": [["Ba", "1a", 0, 0, 0], ["Co", "2d", "1/3", "2/3", 0.3083], ["P", "2d", "1/3", "2/3", 0.7287], ["O", "2d", "1/3", "2/3", 0.5432], ["O", "6g", 0.0381, 0.4302, 0.7979]], "relaxed_in": "r²SCAN+U (U = 2.3 eV on Co)", "starting_structure": "a calculated one from the Materials Project"}, "ground_state": {"method": "r²SCAN+U", "program": "dft", "energy_above_hull_meV_per_atom": 24, "magnetic_order": "antiferromagnetic"}, "notes_on_the_results": {"notes": ["Of the 6.15 that the ions add to the mean permittivity, 2.58 comes from the vibration at 56 cm⁻¹ (kinetic energy 60% O, 25% Ba and 11% Co), 1.02 from that at 107 cm⁻¹ (44% Ba, 39% O and 14% Co) and 0.75 from that at 272 cm⁻¹ (55% O and 40% Co). The polar vibrations' mean frequency, weighted by what each adds and taken over inverse squares, is 78 cm⁻¹.", "The lowest optical vibration's kinetic energy is 60% O, 25% Ba and 11% Co, and the highest one's 69% O and 31% P.", "The structure's symmetry forbids piezoelectricity.", "For comparison, the crystal was relaxed again and calculated wholly in PBEsol, with a U of 3.32 eV on Co. Its volume there is 1.2% smaller. Its gap on the k-mesh is then 3.32 eV. That gives a mean electronic permittivity of 2.94 and a static one of 9.18, with the lowest vibration at 57 cm⁻¹. That relaxation, and any run in PBEsol with phonons or Berry phases, count in this record's times, but not in its values.", "The remaining notes are on the crystal's structure and ground state.", "The crystal lies 24 meV per atom above another structure of this formula, a measured one (COD 2007824) in space group R-3."]}, "run_times": {"this_property": ["r²SCAN+U finite-difference Γ-point phonons with their ground state (13 atoms, 48 k-points, spin-polarised): 8.7 min on 16 vCPUs (Intel Xeon).", "r²SCAN+U single point with Berry-phase polarisation (13 atoms, 75 k-points, spin-polarised): 21 s on 4 vCPUs (Intel Xeon).", "r²SCAN+U single point with Berry-phase polarisation, 13 runs (13 atoms, 75 k-points, spin-polarised): 7 to 27 s each on 16 vCPUs, summing to 2.3 min.", "HSE06 single point (13 atoms, 18 k-points, spin-polarised): 46 s on 16 vCPUs (AMD EPYC).", "HSE06 DFPT permittivity and Born charges with their ground state (13 atoms, 18 k-points, further k-points of its own for the field's response, spin-polarised): 3.8 min on 16 vCPUs (Intel Xeon).", "PBEsol+U single point, 5 runs (13 atoms, spin-polarised): from 11 s (48 k-points) to 35 s (192 k-points) on 4 vCPUs (AMD EPYC), summing to 84 s.", "PBEsol+U search for the lowest filling of the orbitals, 2 runs (13 atoms, 18 k-points, spin-polarised, light settings): 13 to 30 s each on 4 vCPUs (AMD EPYC).", "PBEsol+U relaxation (13 atoms, 48 k-points, spin-polarised, 6 steps): 36 s on 4 vCPUs (AMD EPYC).", "PBEsol+U single point with band energies (13 atoms, 192 k-points, bands at 53 k-points, spin-polarised): 18 s on 16 vCPUs (AMD EPYC).", "PBEsol+U single point with band energies, 2 runs (13 atoms, 192 k-points, spin-polarised): 53 s (bands at 7 k-points) and 61 s (bands at 14 k-points) on 4 vCPUs (AMD EPYC).", "PBEsol+U DFPT Γ-point phonons, permittivity and Born charges with their ground state (13 atoms, 48 k-points, further k-points of its own for the field's response, spin-polarised): 36 s on 16 vCPUs (AMD EPYC).", "Together these used 4.7 vCPU-hours."]}}